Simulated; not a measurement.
{"formula": "LuP3O9", "space_group": "Cc", "property": "large polarons", "method": {"name": "r²SCAN, by Fröhlich's model and Feynman's solution of it, from the band masses, the Born charges and the vibrations at Γ", "program": "dft", "known_error": "In our tests on six simple semiconductors and halides, the electrons' coupling lay within 20% of the value that follows from measurements in five (listed by Devreese, arXiv:cond-mat/0004497) and was half of it in CuCl (whose measured phonon we took from memory), and holes, edges of d or f bands and compounds of Pb, Bi or Po weren't tested."}, "notes": ["r²SCAN puts lutetium's filled 4f level too high, which may make the holes too heavy. In our tests on 66 wide-gap oxides of Lu, their conductivity mass in r²SCAN was typically 1.5 times that on HSE06's bands, and in 20 it was over twice that.", "Masses are in electron masses, at the polar phonons' energy from each band edge, and α is the Fröhlich coupling. The model leaves out short-range forces, which can trap a carrier whatever its α.", "Here k is in the reciprocal vectors of the cell that is given.", "The remaining notes are on the crystal's structure and ground state.", "The gap in r²SCAN is typically 20 to 30% too narrow, by our tests."], "caution": "The crystal's structure or ground state is in some doubt; see the notes after the results.", "structure": {"cell": {"a": 14.032, "b": 6.687, "c": 9.972, "beta": 127.51}, "sites": [["Lu", "4a", 0, 0.2338, 0], ["P", "4a", 0.1499, 0.4129, 0.8336], ["P", "4a", 0.2574, 0.0778, 0.773], ["P", "4a", 0.3497, 0.3951, 0.6651], ["O", "4a", 0.0626, 0.3226, 0.8542], ["O", "4a", 0.1024, 0.4863, 0.1709], ["O", "4a", 0.1359, -0.0075, 0.1275], ["O", "4a", 0.2291, 0.4289, 0.4798], ["O", "4a", 0.2476, 0.2489, 0.876], ["O", "4a", 0.3213, 0.1828, 0.7037], ["O", "4a", 0.3441, 0.0718, 0.3988], ["O", "4a", 0.3633, 0.4531, 0.285], ["O", "4a", 0.4524, 0.3716, 0.6594]], "relaxed_in": "r²SCAN", "starting_structure": "a calculated one from the Materials Project"}, "values": {"electron_frohlich_coupling": 2.54, "electron_polaron_binding_meV": 178, "electron_polaron_mass_m_e": 0.91, "hole_frohlich_coupling": null, "hole_polaron_binding_meV": null, "hole_polaron_mass_m_e": null, "mean_longitudinal_polar_phonon_meV": 68}, "ground_state": {"method": "r²SCAN", "program": "dft", "energy_above_hull_meV_per_atom": 11, "magnetic_order": "none"}, "notes_on_the_results": {"notes": ["ε∞ is 2.47 and ε₀ is 5.62, and 1/ε∞ − 1/ε₀, as a mean over directions, is 0.226. The longitudinal polar modes that screen most lie between 27 and 163 meV. One mean stands for them only roughly.", "Electrons, at Γ: the conductivity mass is 0.54, and α uses ⟨√m⟩² = 0.54. Summed over the polar modes, α is 2.54, and with a mean phonon of 68 meV the length √(ħ/2mω) is 10.2 Å. The polaron is bound by 178 meV, and its mass is 0.91.", "Holes, at Γ: the conductivity mass is 5.6, and α uses ⟨√m⟩² = 7.5. Summed over the polar modes, α is 9.56, and with a mean phonon of 67 meV the length √(ħ/2mω) is 2.8 Å. The polaron is bound by 843 meV, and its mass is 830. With the band's anisotropy, the coupling adds to the polaron's mass, to first order, as α = 13.32 would in a round band. By direction and band, the masses run from about 1.6 to 30 or more, so one mass stands for them only roughly. The polaron's binding and mass are unsure, since so strongly coupled a carrier may well trap itself and hop, which a large polaron's model doesn't describe. The conductivity mass and the polaron's mass are unsure, since they depend on how the band is interpolated and averaged between the calculated directions. None of these numbers for the holes counts as a value, since in some directions their band turns back short of the energy at which its mass is fitted, so that the fitted masses jump from one direction to the next, and since in r²SCAN another valley at a point near k = (0.46, 0, −0.64), or a flat stretch of the band, lies within 0.05 eV of their edge, and the model leaves that out.", "Each band within 0.12 eV of an edge is calculated out to 0.4 Å⁻¹ from it, and interpolated smoothly between the calculated directions. The conductivity mass is from the carriers' mean squared speed in those bands, by Boltzmann's weights. Their kT is set to two fifths of the phonons' energy, so that a parabolic band's current would be carried at that energy.", "For the coupling and the range of masses, a band is taken as a parabola in each direction, which understates α and the polaron's mass where it flattens further out. Where it doesn't reach the phonons' energy, the parabola is fitted where it comes nearest to that, and is rough. In the coupling, a split-off band counts by its Boltzmann factor at 300 K, or is left out if it's over 0.04 eV away and flat in some direction. A polaron's mass is the conductivity mass times the factor that Feynman's whole solution gives for the ellipsoid that best fits its band.", "The remaining notes are on the crystal's structure and ground state.", "The crystal lies 11 meV per atom above another structure of this formula, one from the Materials Project in space group P2_1/m."]}, "run_times": {"this_property": ["r²SCAN DFPT Γ-point phonons, permittivity and Born charges with their ground state (26 atoms, 30 k-points, further k-points of its own for the field's response): 2.1 min on 16 vCPUs (AMD EPYC).", "r²SCAN single point with band energies (26 atoms, 30 k-points, bands at 105 k-points): 18 s on 16 vCPUs (AMD EPYC).", "r²SCAN single point with band energies, 2 runs (26 atoms, 30 k-points, bands at 11 k-points): 41 to 50 s each on 4 vCPUs (Intel Xeon).", "Together these used 44 vCPU-minutes."]}}